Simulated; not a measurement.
{"formula": "ZnGeP2", "space_group": "I-42d", "property": "an insulator's gap by GW with its levels iterated, and r²SCAN's screening held", "method": {"name": "evGW₀, starting from the crystal as relaxed in r²SCAN", "program": "VASP 6.6.1; our DFT code", "as_run": ["evGW₀, by VASP on top of our DFT code's G₀W₀, on the structure that r²SCAN relaxed in our DFT code, without spin–orbit coupling or phonons. The levels in G are iterated, while the orbitals and the screening stay r²SCAN's."], "by_quantity": ["band gap, least direct gap: evGW₀"], "in_general": "The quasiparticle levels are put back into the Green's function until they reproduce themselves, while the orbitals and the screening stay r²SCAN's. That suits s and p semiconductors, and fails where r²SCAN's bands are poor. Spin–orbit coupling and phonons are left out. On nine simple solids it missed measured gaps, with phonons' effect removed, by 0.1 eV on average and 0.4 at worst. Our DFT code calculates the first step and VASP the further cycles. Our own scripts extrapolate the first step in plane waves and k-points, add the cycles' change, and interpolate onto denser bands."}, "notes": ["evGW₀, by VASP on top of our DFT code's G₀W₀, on the structure that r²SCAN relaxed in our DFT code, without spin–orbit coupling or phonons. The levels in G are iterated, while the orbitals and the screening stay r²SCAN's."], "structure": {"cell": {"a": 5.447, "c": 10.73}, "sites": [["Zn", "4a", 0, 0, 0], ["Ge", "4b", 0, 0, 0.5], ["P", "8d", 0.2542, 0.25, 0.125]], "relaxed_in": "r²SCAN", "starting_structure": "a measured one from the Crystallography Open Database"}, "values": {"band_gap_by_evGW₀_in_eV": 2.08, "least_direct_gap_by_evGW₀_in_eV": 2.17}, "notes_on_the_results": {"notes": ["Band gap by evGW₀: 2.08 eV, indirect, from Γ to a point near k = (0.14, 0, 1). The least direct gap is 2.17 eV, at Γ. Here k is in the reciprocal axes of the conventional cell.", "Between the two edge states r²SCAN gives a gap of 1.43 eV, one step of GW from it gives 1.99 and evGW₀ gives 2.08.", "One step keeps only the share Z of the correction, 0.77 at the top and 0.79 at the bottom, and iterating the levels restores part of the rest.", "Convergence: the first step is our DFT code's, extrapolated in its k-mesh and basis, with a remainder that is fitted to higher cutoffs in small cells. What the cycles add to it is VASP's, on 16 k-points with the screening cut off at 100 eV. The numerical error is about ±0.08 eV, its largest part from the first step's extrapolations."], "on_the_method": {"caveats": ["The numerical error is about ±0.08 eV, its largest part from the first step's extrapolations."], "uncertainty_of_the_calculation": {"band gap": "0.08 eV"}}}, "run_times": {"this_calculation": ["Our DFT code, G₀W₀@r²SCAN quasiparticle energies with their ground state, 5 runs (8 atoms): from 15 s (4 k-points, 397 bands, 100 eV screening cutoff) to 5.5 min (32 k-points, 397 bands, 100 eV screening cutoff) on 4 vCPUs (Intel Xeon), summing to 14 min.", "Our DFT code, G₀W₀@r²SCAN quasiparticle energies with their ground state (8 atoms, 108 k-points, 397 bands, 100 eV screening cutoff): 6.6 min on 16 vCPUs (Intel Xeon).", "Our DFT code, r²SCAN single point with band energies, 2 runs (8 atoms, 75 k-points): 3 s (bands at 1 k-point) and 5 s (bands at 22 k-points) on 4 vCPUs (Intel Xeon)."]}}